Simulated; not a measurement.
{"formula": "ScCuAu2", "space_group": "Pmmn", "property": "optical response and colour of a metal", "method": {"name": "r²SCAN", "program": "dft", "known_error": "In our tests on 21 metals, its reflectance near 633 nm missed the measured one by 4 percentage points in the median, but by 19 to 28 in copper, TiN and AuAl₂, and in an earlier test by 38 in VN."}, "notes": ["The spectrum is that of independent particles, without local fields or spin–orbit coupling. The free electrons' damping isn't calculated, but taken as 0.1 eV. The transitions between bands are smeared by 0.1 eV, and their lifetimes, which would smooth peaks and dips, are left out.", "A reflectance is a flat surface's at normal incidence, and the colour is that of its mirror reflection in daylight. They and ε are means over polarisations. The film is free-standing and has that mean ε, and the sunlight is AM1.5G. The sphere is far smaller than the wavelength, and a value for a range is a mean over photon energy.", "r²SCAN puts the filled d bands of Cu and Au too high, so any transitions from them begin too low, in a true metal by some tenths of an eV.", "The lowest plasmon is taken as the first energy at which ε₁ rises through zero with an ε₂ under 2, or under 5 if that zero is sharp. The strongest peak of energy loss can lie far higher. Over 8 eV ε₁ often grazes zero, so the plasmon can be many eV wide, and another zero could have counted. Its energy hasn't been tested against measurement."], "structure": {"origin_choice": 2, "cell": {"a": 4.693, "b": 5.869, "c": 4.837}, "sites": [["Sc", "2a", 0.25, 0.25, 0.1635], ["Cu", "2b", 0.25, 0.75, 0.1825], ["Au", "4e", 0.25, 0.503, 0.6795]], "relaxed_in": "r²SCAN", "starting_structure": "a calculated one from the Open Quantum Materials Database"}, "values": {"unscreened_plasma_energy_of_free_electrons_eV": 5.5, "least_unscreened_plasma_energy_over_polarisations_eV": 4.51, "polarisation_of_plasmon_and_onset": "along b", "lowest_plasmon_eV": 11.43, "interband_onset_eV": null, "reflectance_percent": {"450 nm": 43, "550 nm": 47, "633 nm": 62, "650 nm": 64}, "permittivity_at_633_nm": {"ε1": -6.1, "ε2": 12}, "interband_ε2": {"0.5 eV": 82, "0.75 eV": 36, "1 eV": 23, "1.25 eV": 21, "1.5 eV": 15, "2 eV": 11, "3 eV": 10, "5 eV": 8.7}, "plasmonic_quality_−ε1/ε2_at_633_nm": 0.51, "colour_CIELAB": {"L*": 76, "a*": 8, "b*": 7, "C*": 10}, "sunlight_absorbed_by_an_opaque_piece_percent": 37, "daylight_through_a_10_nm_film_percent": 37, "width_of_hyperbolic_range_eV": 0.0, "absorption_of_a_small_sphere_in_water_um2_per_um3": {"400 to 700 nm": 22, "700 to 1350 nm": 5.0}, "mean_interband_ε2_from_800_to_2500_nm": 31}, "ground_state": {"method": "r²SCAN", "program": "dft", "energy_above_hull_meV_per_atom": 99, "magnetic_order": "none"}, "notes_on_the_results": {"notes": ["The free electrons' plasma energy is 5.50 eV (5.8 along a, 6.1 along b and 4.5 along c). The plasmon is given for light polarised along b, where the crystal conducts best. That polarisation's ε₁ first rises through zero at 3.07 eV, but with an ε₂ of 9.0 that is too damped to count as a plasmon. The lowest zero that is sharp, or has little loss, is the plasmon at 11.43 eV.", "For light polarised along b, the ε₂ of the transitions between bands is already over 1 at 0.3 eV, the lowest energy that is looked at, so no onset is given. A clear window, in which it stays under 1 just above the plasmon, is looked for only where the plasmon lies under 5 eV.", "At 633 nm, by axis, ε is −6.0 + 9.2i along a, −9.9 + 7.0i along b and −2.4 + 20i along c. Depending on the polarisation, it reflects 58% along a, 72% along b and 56% along c, a contrast of 17 points by the unrounded values.", "The absorption of a small sphere of it in water has no strong, clear peak between 0.5 and 5 eV, but rises to 64 μm² per μm³ by 5 eV. The sphere's plasmon needs ε₁ near −3.5 and a small ε₂.", "From 3.87 eV to 4.71 eV, ε₁ is negative for one polarisation and positive for another, and that is the widest of several such stretches. But to count as hyperbolic it has to be larger in size than ε₂ in both, and no such range is 0.05 eV wide. Within that stretch it comes nearest at 4.03 eV, where ε is 2.0 + 12i along a, −2.2 + 13i along b and 0.35 + 11i along c."]}, "run_times": {"this_property": ["r²SCAN single point with independent-particle optics (8 atoms, 480 k-points, 240-point k-mesh for the optics, 121 bands, k·p interpolation between the k-points): 1.9 min on 4 vCPUs (Intel Xeon)."]}}